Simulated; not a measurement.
{"formula": "SrAu10Ge2", "space_group": "Fmmm", "property": "Bader charges", "method": {"name": "r²SCAN, with Bader's analysis of the density", "program": "our DFT code", "known_error": "In our tests on over 100 crystals, our DFT code's and VASP's mean charges of an element differed by 0.01 e in the median, and by about 0.3 e at most, in perchlorates, where our DFT code's match a calculation with all the electrons."}, "notes": ["Sites are numbered by element in the order of the structure's list, and are given only where an element's atoms differ by 0.05 e or more.", "A Bader charge is not an oxidation state: in a salt it's usually smaller, and in an alloy it also counts how the atoms share the space.", "Our own script averages the atoms' charges, and gives any maximum of the density on a bond between two like atoms of a non-metal or metalloid to those atoms.", "Electrons between the atoms, as in an electride, count as an atom's unless the density has a maximum there.", "The values leave out spin–orbit coupling."], "structure": {"cell": {"a": 5.863, "b": 12.531, "c": 13.782}, "sites": [["Sr", "4a", 0, 0, 0], ["Au", "8e", 0.25, 0.25, 0], ["Au", "16m", 0, 0.1101, 0.3873], ["Au", "16m", 0, 0.1684, 0.1714], ["Ge", "8d", 0.25, 0, 0.25]], "relaxed_in": "r²SCAN", "starting_structure": "a calculated one from the Alexandria database"}, "values": {"mean_charges_e": {"Sr": 1.5, "Au": -0.23, "Ge": 0.4}, "charges_of_unlike_sites_e": {"Au1": -0.14, "Au2": -0.24, "Au3": -0.26}, "mean_basin_volumes_Å3": {"Sr": 17.9, "Au": 20.5, "Ge": 15.2}}, "ground_state": {"method": "r²SCAN", "program": "our DFT code", "energy_above_hull_meV_per_atom": 91, "magnetic_order": "none"}, "run_times": {"this_property": ["Our DFT code, r²SCAN single point with Bader charges (13 atoms, 384 k-points): 33 s on 16 vCPUs (Intel Xeon)."]}}